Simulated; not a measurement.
{"formula": "SbAs3", "space_group": "R-3m", "property": "relaxed structure and formation energy", "method": {"name": "r²SCAN+rVV10", "program": "dft", "known_error": "On layered crystals in our tests, it missed measured formation enthalpies by 0.08 eV per atom and volumes by 1.9% on average. Its competing phases and elements may have used any of our builds. Put on one zero, their energies agreed within 0.13 meV per atom in nine of ten, but about one magnetic run in fifty ended in another state."}, "notes": ["The values with spin–orbit coupling rest on a further run, with no atom moved. All the others leave it out.", "The hull is built from a list of measured and predicted phases of these elements, in the same method. Most of those were relaxed by a learned potential and then loosely by DFT, which in a few left the potential's cell as it was.", "The states at the Fermi level are averaged over about 0.1 eV.", "The formation energy is relative to rhombohedral Sb and grey As."], "structure": {"cell": {"a": 7.754, "c": 11.316}, "sites": [["Sb", "6c", 0, 0, 0.2434], ["As", "18h", 0.1624, 0.8376, 0.554]], "relaxed_in": "r²SCAN+rVV10", "before_relaxation": {"source": "a calculated one from the Alexandria database", "space_group": "R-3m", "cell": {"a": 7.913, "c": 11.172}, "sites": [["Sb", "6c", 0, 0, 0.2433], ["As", "18h", 0.1612, 0.8388, 0.5557]]}}, "values": {"formation_energy_eV_per_atom": 0.01, "energy_above_hull_meV_per_atom": 15, "cohesive_energy_eV_per_atom": 2.98, "band_gap_eV": 0.0, "states_at_fermi_level_per_eV_per_atom": 0.12, "unenhanced_sommerfeld_coefficient_mJ_per_K2_per_mol_of_atoms": 0.28, "density_g_per_cm3": 5.86, "volume_Å3_per_atom": 24.55, "magnetic_order": "none", "formation_energy_with_spin_orbit_eV_per_atom": 0.01, "band_gap_with_spin_orbit_eV": 0.0, "states_at_fermi_level_with_spin_orbit_per_eV_per_atom": 0.11, "dimensions_of_bonding": 2, "is_polar": false, "nearest_neighbours_Å": {"As–As": 2.5, "Sb–As": 2.73}, "neighbours": {"Sb": "6 As (3 at 2.73 and 3 at 3.16 Å)", "As": "2 As at 2.50 Å and 2 Sb at 2.73 and 3.16 Å"}, "lowest_mixture_of_other_formulas": [{"formula": "SbAs", "space_group": "R3m", "share_of_atoms": 0.5, "formation_energy_eV_per_atom": -0.011, "structure_is_from": "the Materials Project"}, {"formula": "As", "share_of_atoms": 0.5}], "energy_above_that_mixture_meV_per_atom": 15}, "notes_on_the_results": {"notes": ["DFT reaches this structure both by itself and after a learned potential has taken the relaxation's first steps. No distortion of lower symmetry was looked for, except any that an order of spins or orbitals brings, so the crystal may be unstable against one.", "Through its 6 As, Sb shares corners with 6 Sb (Sb–As–Sb 166°).", "The strongest bonds, judged by their lengths, form layers, and the shortest contact between those is Sb–As at 3.16 Å. The longer bonds between the layers would make it count as three-dimensional if all were about 0.1 Å shorter, so calling it layered says little about how firmly the layers hold.", "Another structure of this formula, one built by analogy with a form of Bi₃Sb, in space group R3m, lies 9 meV per atom above the crystal.", "No moments survive from a start with parallel spins.", "Its electrons could fill whole bands, but these overlap the next by at least 0.73 eV.", "With spin–orbit coupling it has no gap, as the last band that the electrons could fill and the next overlap by at least 0.66 eV. Without it there is none, as they overlap by at least 0.73 eV. The two overlaps come from different k-points, so a change in them needn't all be the coupling's."]}, "run_times": {"relaxation_and_ground_state": ["The learned potential PET-MAD, first guess at the structure, which DFT may not use (8 atoms): 14 s on 4 vCPUs (AMD EPYC).", "r²SCAN+rVV10 single point, 4 runs (8 atoms): from 6 s (175 k-points, light settings) to 15 s (175 k-points, spin-polarised, light settings) on 4 vCPUs (AMD EPYC), summing to 39 s.", "r²SCAN+rVV10 relaxation, 3 runs (8 atoms): from 7 s (175 k-points, 12 steps) to 16 s (500 k-points, 7 steps) on 16 vCPUs (AMD EPYC), summing to 36 s.", "r²SCAN+rVV10 relaxation, 2 runs (8 atoms): 10 s (80 k-points, 5 steps) and 16 s (108 k-points, 8 steps) on 4 vCPUs (AMD EPYC).", "r²SCAN+rVV10 single point with band energies, 2 runs (8 atoms, 256 k-points): 9 s (bands at 162 k-points) and 15 s (bands at 476 k-points) on 16 vCPUs (AMD EPYC).", "r²SCAN+rVV10 single point with band energies, 2 runs (8 atoms, 256 k-points): 12 s (bands at 29 k-points) and 15 s (bands at 41 k-points) on 4 vCPUs (AMD EPYC).", "r²SCAN+rVV10 single point with density of states (8 atoms, 108 k-points, 864-point k-mesh for the density of states): 5 s on 16 vCPUs (AMD EPYC).", "r²SCAN+rVV10+SOC single point with density of states (8 atoms, 108 k-points, 864-point k-mesh for the density of states): 44 s on 16 vCPUs (AMD EPYC).", "r²SCAN+rVV10+SOC single point with band energies (8 atoms, 108 k-points, bands at 12 k-points): 7 s on 16 vCPUs (AMD EPYC).", "Together these used 38 vCPU-minutes."]}}